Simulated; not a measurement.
{"formula": "HfAgGa", "space_group": "P-6m2", "property": "band gap", "method": {"name": "HSE06, without phonons or spin–orbit coupling", "program": "dft", "known_error": "In our tests HSE06 closed several narrow gaps, of up to 0.3 eV, and an optical one of 0.75 eV. A zero can also be false where the real crystal has a lower symmetry."}, "caution": "The crystal's structure or ground state is in some doubt; see the notes after the results.", "values": {"band_gap_eV": 0.0}, "structure": {"cell": {"a": 4.474, "c": 3.084}, "sites": [["Hf", "1a", 0, 0, 0], ["Ag", "1d", "1/3", "2/3", 0.5], ["Ga", "1f", "2/3", "1/3", 0.5]], "relaxed_in": "r²SCAN", "starting_structure": "a calculated one from the Alexandria database"}, "ground_state": {"method": "r²SCAN", "program": "dft", "energy_above_hull_meV_per_atom": 139, "band_gap_eV": 0.0, "band_gap_with_spin_orbit_eV": 0.0, "magnetic_order": "none"}, "notes_on_the_results": {"notes": ["The remaining notes are on the crystal's structure and ground state.", "Learned potentials relaxed some other structures of this formula and put them higher, and DFT didn't calculate them, so one may still be lower."]}, "run_times": {"this_property": ["HSE06 single point with band energies (3 atoms, 324 k-points, bands at 6 k-points): 17 s on 16 vCPUs (AMD EPYC)."]}}